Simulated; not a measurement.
{"material": "amorphous SiO₂/largely crystalline HfO₂ with an oxide layer of Tc", "family": "dipole layers between amorphous silica and largely crystalline hafnia", "design": {"dopant": "Tc", "codopant": null, "share": 50}, "added_cations_1e14_per_cm2": {"Tc": 7.26}, "method": "Learned potentials made this structure. NEP89 quenched the two films, and PET-MAD relaxed them, and then, with every mass set to 25 u, melted the middle of the stack at 5000 K, held it at 3200 K for 4.5 ps, cooled it to 1400 K in 9 ps and then to 100 K, and relaxed it. r²SCAN at 500 eV (PAW, Γ point, dipole correction) then relaxed it for up to 12 steps, towards 0.12 eV/Å. Atoms tagged 0 stayed where the potentials put them, and those tagged 2 moved as one body. The undoped stacks' and crystalline oxides' values were calculated beforehand in the DFT code, with the same PAW files. A threshold shift is the vacuum step of a blank, which is the same stack with a layer of HfO₂, less this stack's. In trials with Tc alone, no chain of bonds joined the silica to the hafnia in 8 of 11 cells. The shift of such a cell is that of two separate faces with the oxide between them, and not of a bonded gate stack.", "check_against_measurements": "This method missed its check: for six elements, differences between mean shifts were 0.32 V off, where 0.25 was allowed and predicting no change gives 0.44. That supports a large change's direction, and not its size. The other quantities are unchecked. No measured shift was compared for Tc.", "limits": "There is no silicon channel, gate metal or fixed charge, and the layer was put at the interface by hand. The potentials have no explicit long-range electrostatics. PET-MAD's energies favour large dipoles more than r²SCAN's do, so it probably exaggerates differences between layers. The slab's free faces can set its gap. The melt's height is fixed by an assumed volume for each oxide, which the added thickness mostly repeats.", "note": "This is one small glass. Its step scatters from glass to glass by 0.6 to 1.2 V, depending on the layer, so only the mean of many is a prediction. A state's shares are as the DFT code divides it among the atoms, and another division would give other shares.", "zero_of_the_shifts": "The blank only adds HfO₂ to HfO₂, which should shift nothing, yet its vacuum step lies 0.26 ± 0.05 V from that of the stack with no layer, for an unknown cause. So the zero of these shifts is unsure by about that much, and those from the blank were mostly more negative than the measured ones.", "r2SCAN": {"vacuum_step_hafnia_less_silica_eV": -1.612, "slab_gap_eV": 1.153, "highest_filled_state_shares": {"O": 0.95, "Si": 0.0, "Hf": 0.05, "Tc": 0.0}, "lowest_empty_state_shares": {"O": 0.47, "Si": 0.0, "Hf": 0.02, "Tc": 0.51}, "threshold_shift_V": 0.321, "largest_force_left_eV_per_angstrom": 0.985, "dopants": {"Tc": {"effective_coordination_number": 3.88, "oxygen_bond_angstrom": 1.719, "share_of_its_oxygens_on_Si": 0.0, "share_of_its_oxygens_on_Hf": 0.27}}, "Si_O_Si_bridges": 48, "oxygens_on_one_Si": 0, "O_O_bonds": 0}, "structure_from_the_learned_potentials": {"cell_angstrom": [10.5, 10.5, 33.0], "elements": "O Si O Si O O O Si Si Si Si O O O O O O O Si O O O O O O O O Si Si O O O Si Si Si Si O O O O O Si O Si Si O O Si O O O Si Si Si O O Si O O O O O O O O O O Si Si O O Si O O O Hf Hf O O O O Hf Hf O O Hf O O O Hf Hf O Hf O O O O O O Hf Hf Hf O Hf Hf O O O O O O O O O Hf Hf Hf O O O O Hf Hf O O O Hf O O Hf O Hf Hf O Hf O O O O Hf O O O O Tc O O O O O O O Tc O O O Tc Tc O Tc O O O O O O Tc Tc O O O Tc O O O O O O O O", "tags": "000111001000100001110011001000101100001100001110000111111100111110111110122111221122221221111121112222111211111111122221222222111121212122122222111111111111111111111111111111111111", "positions_angstrom": [[5.39, 8.342, 6.099], [2.246, 3.444, 6.183], [2.34, 6.485, 8.167], [2.358, 8.993, 11.813], [9.038, 5.32, 10.903], [6.157, 9.366, 12.813], [1.194, 2.421, 5.465], [0.856, 8.887, 6.682], [7.698, 4.623, 10.328], [4.861, 2.137, 6.798], [2.404, 6.354, 6.538], [0.125, 1.775, 7.79], [9.764, 9.425, 10.552], [1.341, 10.381, 6.244], [5.27, 7.155, 8.415], [6.27, 3.005, 6.81], [5.158, 4.375, 8.658], [3.086, 3.84, 10.028], [1.715, 1.377, 11.463], [5.597, 6.771, 12.888], [3.773, 2.955, 5.89], [7.704, 4.504, 8.693], [8.737, 10.006, 12.886], [3.821, 5.047, 12.159], [3.962, 6.274, 6.169], [1.108, 8.76, 8.279], [2.345, 8.088, 10.457], [6.443, 4.4, 7.662], [5.823, 9.786, 6.713], [7.312, 9.922, 6.124], [7.408, 10.47, 10.673], [1.628, 7.661, 5.943], [5.439, 5.301, 12.232], [6.392, 2.716, 11.889], [0.986, 2.712, 8.77], [5.941, 8.342, 9.27], [6.418, 5.698, 6.67], [5.719, 9.681, 8.342], [2.673, 0.072, 11.542], [0.871, 8.95, 12.521], [4.353, 1.982, 8.349], [0.433, 1.247, 6.287], [5.031, 0.62, 6.239], [8.786, 10.09, 6.677], [10.147, 9.94, 12.062], [5.203, 8.325, 10.689], [3.586, 8.46, 12.724], [1.553, 7.498, 9.181], [9.752, 8.802, 6.414], [9.444, 0.815, 5.825], [1.853, 4.984, 5.848], [2.621, 4.155, 11.547], [0.065, 5.203, 10.39], [5.141, 8.223, 12.31], [0.264, 0.948, 12.06], [2.312, 2.694, 12.225], [7.256, 10.423, 12.299], [5.182, 2.562, 10.792], [0.121, 3.906, 9.418], [8.699, 10.322, 8.292], [7.568, 8.213, 9.442], [6.351, 5.403, 10.859], [6.02, 3.938, 12.925], [0.298, 6.624, 9.676], [1.542, 1.712, 9.898], [2.088, 3.343, 7.782], [1.228, 5.0, 11.523], [8.398, 9.604, 9.699], [4.444, 3.162, 9.463], [7.677, 3.14, 10.995], [6.727, 1.389, 12.729], [5.295, 6.881, 6.813], [8.81, 7.501, 23.702], [7.766, 0.514, 27.53], [7.438, 9.264, 25.717], [4.741, 5.804, 23.427], [7.33, 4.098, 22.206], [4.039, 6.067, 18.539], [10.207, 0.519, 27.48], [4.91, 9.27, 25.521], [0.604, 1.258, 15.395], [1.987, 7.653, 22.166], [1.076, 4.014, 26.006], [2.515, 4.013, 27.532], [4.956, 7.519, 27.479], [8.912, 5.764, 27.106], [0.815, 3.922, 23.846], [7.766, 4.014, 27.535], [2.189, 2.264, 25.718], [1.958, 3.816, 22.097], [7.371, 7.515, 22.231], [1.711, 7.215, 19.867], [7.265, 0.419, 22.174], [3.284, 2.107, 15.163], [2.516, 0.513, 27.532], [8.116, 0.757, 15.719], [3.622, 6.2, 21.29], [8.609, 2.316, 21.658], [7.438, 2.265, 25.719], [3.661, 5.763, 27.107], [3.662, 9.262, 27.106], [6.326, 4.016, 26.007], [2.253, 4.316, 19.96], [9.967, 5.766, 23.388], [9.924, 2.242, 23.402], [2.188, 9.264, 25.718], [3.245, 9.266, 21.841], [0.738, 2.227, 21.864], [5.443, 0.67, 16.607], [3.259, 2.221, 21.843], [3.53, 4.178, 23.341], [6.096, 5.757, 21.967], [6.131, 2.279, 22.001], [7.617, 0.685, 20.077], [4.671, 2.268, 23.36], [1.075, 0.514, 26.007], [8.912, 2.265, 27.108], [10.207, 4.019, 27.476], [10.161, 2.271, 25.522], [0.806, 7.561, 23.852], [7.767, 7.514, 27.532], [1.076, 7.514, 26.004], [8.911, 9.264, 27.106], [2.516, 7.513, 27.53], [10.16, 9.273, 25.52], [10.16, 5.773, 25.521], [4.63, 9.272, 23.385], [7.516, 3.883, 20.07], [6.023, 0.501, 23.863], [9.887, 9.28, 23.401], [2.188, 5.763, 25.718], [2.095, 0.493, 22.105], [6.326, 7.514, 26.006], [3.529, 0.516, 23.619], [6.325, 0.514, 26.006], [3.505, 7.438, 23.554], [7.439, 5.763, 25.72], [10.207, 7.519, 27.477], [2.608, 0.485, 17.118], [3.661, 2.263, 27.108], [4.911, 2.27, 25.524], [4.956, 4.018, 27.479], [4.957, 0.516, 27.478], [4.91, 5.773, 25.522], [7.933, 7.478, 18.529], [7.108, 7.502, 20.041], [1.259, 4.033, 15.149], [6.028, 9.262, 21.952], [3.046, 6.278, 15.231], [8.596, 5.804, 21.878], [7.298, 2.244, 18.091], [1.998, 0.46, 19.961], [1.782, 2.363, 15.876], [7.014, 8.758, 15.218], [9.71, 9.043, 15.508], [1.596, 5.698, 17.52], [2.223, 10.017, 18.486], [2.869, 5.938, 19.718], [1.038, 5.736, 22.042], [5.525, 1.842, 17.814], [0.745, 9.261, 21.91], [8.743, 0.565, 23.588], [6.036, 4.045, 23.889], [9.478, 6.883, 18.746], [9.83, 2.362, 19.156], [1.746, 2.817, 17.503], [8.221, 9.608, 16.012], [8.267, 2.306, 19.716], [4.864, 1.23, 19.242], [8.504, 9.224, 21.89], [7.119, 6.484, 17.458], [1.578, 5.712, 15.81], [0.802, 0.53, 23.826], [0.782, 9.206, 18.137], [0.345, 6.698, 15.259], [8.798, 3.982, 23.615], [4.7, 3.24, 17.362], [3.481, 8.911, 18.691], [8.01, 9.173, 17.842], [6.068, 7.522, 23.871]]}, "structure_after_r2SCAN": {"cell_angstrom": [10.5, 10.5, 33.0], "elements": "O Si O Si O O O Si Si Si Si O O O O O O O Si O O O O O O O O Si Si O O O Si Si Si Si O O O O O Si O Si Si O O Si O O O Si Si Si O O Si O O O O O O O O O O Si Si O O Si O O O Hf Hf O O O O Hf Hf O O Hf O O O Hf Hf O Hf O O O O O O Hf Hf Hf O Hf Hf O O O O O O O O O Hf Hf Hf O O O O Hf Hf O O O Hf O O Hf O Hf Hf O Hf O O O O Hf O O O O Tc O O O O O O O Tc O O O Tc Tc O Tc O O O O O O Tc Tc O O O Tc O O O O O O O O", "tags": "000111001000100001110011001000101100001100001110000111111100111110111110122111221122221221111121112222111211111111122221222222111121212122122222111111111111111111111111111111111111", "positions_angstrom": [[5.39, 8.342, 6.099], [2.246, 3.444, 6.183], [2.34, 6.485, 8.167], [2.392, 8.987, 11.798], [9.048, 5.303, 10.913], [6.212, 9.325, 12.886], [1.194, 2.421, 5.465], [0.856, 8.887, 6.682], [7.712, 4.609, 10.327], [4.861, 2.137, 6.798], [2.404, 6.354, 6.538], [0.125, 1.775, 7.79], [9.78, 9.417, 10.53], [1.341, 10.381, 6.244], [5.27, 7.155, 8.415], [6.27, 3.005, 6.81], [5.158, 4.375, 8.658], [3.105, 3.838, 10.032], [1.744, 1.37, 11.45], [5.611, 6.752, 12.892], [3.773, 2.955, 5.89], [7.704, 4.504, 8.693], [8.79, 9.986, 12.891], [3.839, 5.025, 12.176], [3.962, 6.274, 6.169], [1.108, 8.76, 8.279], [2.374, 8.078, 10.446], [6.443, 4.4, 7.662], [5.823, 9.786, 6.713], [7.312, 9.922, 6.124], [7.42, 10.433, 10.702], [1.628, 7.661, 5.943], [5.456, 5.28, 12.235], [6.413, 2.688, 11.885], [0.986, 2.712, 8.77], [5.941, 8.342, 9.27], [6.418, 5.698, 6.67], [5.719, 9.681, 8.342], [2.701, 0.064, 11.519], [0.898, 8.942, 12.494], [4.353, 1.982, 8.349], [0.433, 1.247, 6.287], [5.031, 0.62, 6.239], [8.786, 10.09, 6.677], [10.176, 9.931, 12.03], [5.244, 8.336, 10.71], [3.616, 8.46, 12.721], [1.553, 7.498, 9.181], [9.752, 8.802, 6.414], [9.444, 0.815, 5.825], [1.853, 4.984, 5.848], [2.639, 4.14, 11.549], [0.076, 5.194, 10.4], [5.178, 8.216, 12.327], [0.294, 0.937, 12.048], [2.345, 2.676, 12.227], [7.295, 10.389, 12.331], [5.198, 2.547, 10.792], [0.121, 3.906, 9.418], [8.699, 10.322, 8.292], [7.571, 8.207, 9.423], [6.365, 5.385, 10.864], [6.042, 3.914, 12.919], [0.308, 6.622, 9.697], [1.561, 1.72, 9.893], [2.088, 3.343, 7.782], [1.24, 4.974, 11.526], [8.401, 9.594, 9.695], [4.458, 3.155, 9.464], [7.692, 3.121, 10.985], [6.772, 1.369, 12.737], [5.295, 6.881, 6.813], [9.968, 6.303, 23.883], [8.922, -0.686, 27.732], [8.593, 8.063, 25.918], [5.918, 4.613, 23.629], [8.495, 2.888, 22.412], [5.344, 4.926, 18.872], [11.362, -0.682, 27.681], [6.065, 8.07, 25.722], [1.21, 0.606, 16.012], [3.165, 6.464, 22.396], [2.231, 2.813, 26.207], [3.671, 2.812, 27.734], [6.112, 6.318, 27.68], [10.067, 4.564, 27.307], [1.981, 2.73, 24.039], [8.921, 2.813, 27.736], [3.344, 1.063, 25.92], [3.128, 2.623, 22.301], [8.551, 6.321, 22.416], [3.046, 6.172, 20.143], [8.429, -0.773, 22.388], [3.962, 1.035, 15.245], [3.672, -0.688, 27.733], [9.175, -0.769, 16.266], [4.82, 5.0, 21.575], [9.735, 1.048, 21.806], [8.594, 1.065, 25.92], [4.816, 4.563, 27.308], [4.817, 8.062, 27.307], [7.481, 2.815, 26.209], [3.52, 3.156, 20.219], [11.142, 4.564, 23.583], [11.09, 1.034, 23.604], [3.344, 8.063, 25.919], [4.422, 8.077, 22.045], [1.896, 1.035, 22.06], [6.438, -0.143, 16.443], [4.415, 1.013, 22.042], [4.704, 2.978, 23.537], [7.277, 4.554, 22.148], [7.268, 1.089, 22.169], [8.692, -0.531, 20.214], [5.824, 1.079, 23.554], [2.23, -0.686, 26.208], [10.067, 1.064, 27.309], [11.362, 2.819, 27.678], [11.316, 1.071, 25.723], [1.957, 6.358, 24.053], [8.922, 6.313, 27.733], [2.231, 6.314, 26.205], [10.067, 8.063, 27.308], [3.671, 6.312, 27.732], [11.315, 8.073, 25.722], [11.315, 4.572, 25.722], [5.805, 8.069, 23.582], [8.776, 2.706, 20.249], [7.19, -0.693, 24.046], [11.049, 8.086, 23.604], [3.344, 4.562, 25.919], [3.262, -0.707, 22.331], [7.481, 6.314, 26.208], [4.693, -0.682, 23.827], [7.48, -0.687, 26.207], [4.672, 6.252, 23.786], [8.594, 4.563, 25.921], [11.362, 6.319, 27.678], [3.28, -0.522, 17.211], [4.816, 1.063, 27.309], [6.066, 1.069, 25.725], [6.111, 2.818, 27.68], [6.112, -0.685, 27.68], [6.065, 4.572, 25.724], [9.283, 5.789, 18.734], [8.439, 6.245, 20.155], [2.256, 3.13, 15.676], [7.198, 8.054, 22.136], [3.605, 5.632, 15.596], [9.775, 4.59, 22.08], [8.332, 1.132, 18.219], [3.112, -0.765, 20.116], [2.701, 1.309, 16.32], [8.741, 7.401, 14.87], [11.292, 8.22, 15.47], [2.863, 4.572, 18.078], [3.197, 8.901, 18.584], [4.096, 4.791, 19.972], [2.21, 4.549, 22.233], [6.57, 1.024, 17.638], [1.919, 8.072, 22.127], [9.901, -0.625, 23.803], [7.208, 2.845, 24.075], [10.75, 5.123, 19.157], [10.86, 1.017, 19.255], [3.035, 1.902, 17.869], [9.714, 8.16, 16.018], [9.303, 1.071, 19.845], [5.62, 0.59, 18.953], [9.674, 8.048, 22.087], [8.4, 4.661, 17.892], [2.413, 4.76, 16.417], [1.967, -0.664, 24.028], [1.808, 7.97, 18.385], [0.893, 5.522, 16.281], [9.962, 2.759, 23.798], [6.071, 2.508, 17.044], [4.553, 7.91, 18.513], [9.51, 7.263, 17.675], [7.238, 6.319, 24.057]]}, "run_times": ["melt and quench of 2 cells with the learned potential PET-MAD, 64 runs (180 atoms): 2,883 to 8,793 s each on 4 vCPUs (AMD EPYC, Intel Xeon).", "r²SCAN relaxation, 114 runs (180 atoms): 167 to 1,161 s each on 16 vCPUs (AMD EPYC, Intel Xeon).", "HSE06 single point, 4 runs (180 atoms): 916 to 1,909 s each on 16 vCPUs (AMD EPYC, Intel Xeon).", "r²SCAN relaxation (180 atoms): 895 s on 16 vCPUs (AMD EPYC)."]}